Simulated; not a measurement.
{"formula": "SrTh(CN2)3", "space_group": "R3", "property": "effective masses", "method": {"name": "r²SCAN without spin–orbit coupling or phonons, as the bare bands' conductivity masses, averaged over each edge's carriers at 300 K", "program": "The DFT code and BoltzTraP2 26.3.1", "known_error": "We have no test on the bands of thorium, whose masses depend strongly on the functional."}, "notes": ["A carrier's mass is the harmonic mean over directions.", "The distance to the next band is the least at one k-point, among the states within 0.1 eV of the edge.", "In reality an actinide's 5f bands are much changed by spin–orbit coupling and by correlation, which are left out, so the figures for any edge that is made of them are only a rough guide.", "Coordinates of k are in the reciprocal axes of the conventional cell.", "The remaining notes are on the crystal's structure and ground state.", "The gap in r²SCAN is typically 20 to 30% too narrow, by our tests."], "structure": {"cell": {"a": 6.859, "c": 15.335}, "sites": [["Sr", "3a", 0, 0, 0], ["Th", "3a", 0, 0, 0.3578], ["C", "9b", 0.0374, 0.4171, 0.8511], ["N", "9b", 0.0818, 0.3739, 0.9234], ["N", "9b", 0.1336, 0.3374, 0.1121]], "relaxed_in": "r²SCAN", "starting_structure": "a calculated one from the Alexandria database"}, "values": {"electron_mass_mₑ": 1.6, "electron_masses_by_direction_mₑ": {"in the ab plane": 1.7, "along c": 1.4}, "electron_density_of_states_mass_mₑ": 1.5, "effective_density_of_conduction_states_at_300_K_per_cm3": 4.7e+19, "conduction_bottom_at": "Γ", "distance_to_the_next_conduction_band_eV": 0.37, "hole_mass_mₑ": 1.7, "hole_masses_by_direction_mₑ": {"in the ab plane": 3.4, "along c": 0.85}, "hole_density_of_states_mass_mₑ": 3.1, "effective_density_of_valence_states_at_300_K_per_cm3": 1.3e+20, "valence_top_at": "near k = (0, 0, 1.05)", "distance_to_the_next_valence_band_eV": 0.2}, "ground_state": {"method": "r²SCAN", "program": "dft", "energy_above_hull_meV_per_atom": 50, "magnetic_order": "none"}, "run_times": {"this_property": ["r²SCAN single point with band energies, 2 runs (11 atoms, 50 k-points): 7 s (bands at 1 k-point) and 14 s (bands at 60 k-points) on 4 vCPUs (AMD EPYC).", "r²SCAN single point with band energies, 4 runs (11 atoms, 50 k-points): from 11 s (bands at 266 k-points) to 24 s (bands at 320 k-points) on 16 vCPUs, summing to 67 s.", "BoltzTraP2, band interpolation and Boltzmann transport (11 atoms, 6 bands, 580 irreducible k-points): 7 s on 4 vCPUs (Intel Xeon).", "Together these used 20 vCPU-minutes."]}}